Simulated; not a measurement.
{"formula": "Y2AuSi", "space_group": "P2_1/m", "property": "Mössbauer parameters", "of": {"nucleus": "197Au"}, "method": {"name": "r²SCAN", "program": "dft", "known_error": "Those of linear gold(I) were 11 to 38% too small, and those of square-planar gold(III) up to 1.9 mm/s off, most of all where the measured one is near zero."}, "notes": ["Spin–orbit coupling is left out, which can move the gradients at and beside Au. In our tests it moved some heavy elements' by next to nothing, and Bi's in Bi₂Se₃ by over half.", "The line was fitted to shifts from −1.47 to +2.45 mm/s, so one outside that range may be further off."], "structure": {"cell": {"a": 5.807, "b": 4.232, "c": 8.125, "beta": 110.52}, "sites": [["Y", "2e", 0.217, 0.25, 0.4272], ["Y", "2e", 0.2206, 0.25, 0.9307], ["Au", "2e", 0.6602, 0.25, 0.7898], ["Si", "2e", 0.6588, 0.25, 0.2898]], "relaxed_in": "r²SCAN", "starting_structure": "a calculated one from the Alexandria database"}, "values": {"sites": {"Au": {"isomer_shift_mm_per_s": null, "quadrupole_splitting_mm_per_s": 2.17, "Vzz_1e21_V_per_m2": 19.2, "asymmetry": 0.64, "Vzz_axis": "along c"}}}, "ground_state": {"method": "r²SCAN", "program": "dft", "energy_above_hull_meV_per_atom": 43, "magnetic_order": "none"}, "notes_on_the_results": {"notes": ["The parameters are for atoms at rest. Velocities are for the γ ray of 77.3 keV. The splitting has the sign of eQVzz, for the ground level's tabulated quadrupole moment Q of +547 mb (Stone, IAEA, INDC(NDS)-0833, 2021).", "At Au the isomer shift comes out as +6.29 mm/s.", "By Löwdin's projections in the DFT code, Au's d orbitals hold 9.52 electrons, and dxy + dx²−y² − (dxz + dyz)/2 − dz² is −0.03, with z along the axis of Vzz. These counts move charge from anions to cations, so they compare only between sites with like neighbours, and to about 0.03 electron. A positive imbalance makes Vzz more positive, but uneven p orbitals, which aren't counted, often outweigh it.", "The isomer shift is against a source in Pt, from the density at the nucleus by a straight line that is fitted to the measured shifts of 12 sites. It misses those by nearly a fifth of their range, so the shift isn't given as a value."]}, "run_times": {"this_property": ["r²SCAN single point with electric field gradients (8 atoms, 2,112 k-points): 1.9 min on 16 vCPUs (Intel Xeon).", "r²SCAN single point with electric field gradients on a coarser k-mesh as a check (8 atoms, 972 k-points): 57 s on 4 vCPUs (Intel Xeon).", "r²SCAN single point (8 atoms, 490 k-points): 11 s on 16 vCPUs (Intel Xeon).", "Together these used 38 vCPU-minutes."]}}